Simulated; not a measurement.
{"formula": "Hf2InC", "space_group": "P6_3/mmc", "property": "Seebeck coefficient against doping and temperature", "of": {"carriers": "holes"}, "method": {"name": "Boltzmann equation at a constant relaxation time, on HSE06's bands with spin–orbit coupling, as our own script fitted them to its levels and r²SCAN's", "program": "The DFT code and BoltzTraP2 26.3.1", "known_error": "In our tests on five undoped semimetals at 300 K, it had the wrong sign in two, and missed the measured coefficients by 8 to 79 μV/K, while it gave another, Fe₂VAl, a false gap of about 1 eV. In later tests with the DFT code on ScAs and WSi₂, whose bands overlap by over 1 eV, it had the right signs, and missed their small coefficients by up to 7 μV/K. Our only test on a doped crystal whose bands overlap by over 0.1 eV in r²SCAN was Cu₃SbSe₄, which is really a semiconductor, and there it missed measured coefficients by up to 370 μV/K."}, "notes": ["Each mass is that of one parabolic band with as many holes and the same conductivity or Seebeck coefficient. Those are of the holes alone, and count the undoped crystal's own among them.", "The values without an axis are for grains of all orientations side by side.", "While one sign of carrier conducts, the coefficient depends on how the relaxation time changes with energy, and not on its length. The second set of values has scattering in proportion to the density of states, which in doped crystals missed measurements by more, nearly always falling short, and sometimes had the wrong sign. Among undoped semimetals it had the measured sign in CoSi, NbP, NbAs, TaAs and ScAs, but on r²SCAN's bands not in Fe₂VAl.", "Doping only moves the Fermi level in the static crystal's bands, which is crude at 10²¹ per cm³. Phonon drag and polarons are left out, and whether the crystal can be so doped or so heated isn't calculated."], "caution": "Some of these results are doubtful; see the notes after them.", "values": {"seebeck_coefficient_microvolt_per_K": null}, "structure": {"cell": {"a": 3.314, "c": 14.784}, "sites": [["Hf", "4f", "1/3", "2/3", 0.5824], ["In", "2c", "1/3", "2/3", 0.25], ["C", "2a", 0, 0, 0]], "relaxed_in": "r²SCAN", "starting_structure": "a calculated one from the Materials Project"}, "ground_state": {"method": "r²SCAN", "program": "dft", "energy_above_hull_meV_per_atom": 0, "magnetic_order": "none"}, "notes_on_the_results": {"notes": ["The interpolation misses further points by about 16 meV, which is more than our check allows. So the figures are only a guide, and aren't counted as this crystal's values.", "The bands are r²SCAN's, corrected by a fit to HSE06's own levels at 52 k-points. Near the edges the fit misses a point that is left out of it by about 11 meV, on average.", "The bands have an overlap of 2.96 eV, against an overlap of 2.53 eV in r²SCAN with spin–orbit coupling. A narrow gap or an overlap can change much with the method, and these results with it. HSE06 was made self-consistent on a thin k-mesh, which can widen a narrow gap by about 0.05 eV.", "Within 0.3 eV of their top, the valence bands have maxima at A (one valley) and at Γ (one valley, 0.05 eV lower). Valleys with a barrier of under 15 meV between them count as one.", "BoltzTraP2 interpolated the bands from 715 k-points that symmetry leaves distinct, and misses further points in and around the overlap by about 16 meV.", "If the real crystal has a gap, even HSE06 may leave it too narrow or closed, since the structure was relaxed without one, which can move the bonds that set it.", "The undoped crystal's own electrons and holes change the coefficient by 10 μV/K or more up to 10²¹ per cm³ at 300 K, up to 10²¹ at 600 K and up to 10²¹ at 900 K, and the second set's often at heavier doping and lower temperature too. Those values hang on the overlap, and on giving electrons and holes the same relaxation time.", "The undoped values hang on the overlap, and the coefficient above all on the assumption that electrons and holes have the same relaxation time. At 300, 600 and 900 K the two sets disagree even in its sign, so the bands alone don't settle it.", "The highest power factor is sought among the dopings of 10¹⁷ to 10²¹ per cm³ that give the coefficient the carriers' own sign, and leave the Fermi level within 0.5 eV of the overlap. At 300, 600 and 900 K it is still rising at one of those limits. At 300, 600 and 900 K its coefficient is under 100 μV/K in size, so the carriers' own conduction of heat would leave a poor thermoelectric."]}, "run_times": {"this_property": ["r²SCAN+SOC single point with band energies, 12 runs (8 atoms, 441 k-points): from 15 s (bands at 10 k-points) to 31 s (bands at 49 k-points) on 16 vCPUs (AMD EPYC), summing to 4.4 min.", "Gaussian-process model of a hybrid's correction to the bands, 4 runs: 1 to 2 s each on 4 vCPUs (AMD EPYC), summing to 7 s.", "HSE06+SOC single point with band energies, 4 runs (8 atoms, 50 k-points, light settings): from 6.9 min to 10 min (both of those: bands at 9 k-points) on 16 vCPUs (AMD EPYC), summing to 35 min.", "BoltzTraP2, band interpolation and Boltzmann transport (8 atoms, 11 bands, 715 irreducible k-points): 59 s on 4 vCPUs (AMD EPYC).", "BoltzTraP2, band interpolation and search for valleys (8 atoms, 11 bands, 715 irreducible k-points): 44 s on 4 vCPUs (AMD EPYC).", "Together these used 11 vCPU-hours."]}}